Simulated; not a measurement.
{"formula": "Zn2SnSe4", "space_group": "I-4", "property": "self-trapping of a carrier as a small polaron", "of": {"carrier": "hole"}, "method": {"name": "r²SCAN+rVV10 supercell at one k-point, searched from several distortions in PBEsol, with the carrier's self-interaction avoided by taking its energy from an orbital of the distorted, neutral cell and its forces from a run with a twentieth of it, and corrected for the cell's size", "program": "VASP 6.6.1, with our DFT code for the permittivities, and pydefect 0.10.1 for the correction", "known_error": "In 34 cases in oxides and halides, of which only three were free holes, it agreed with measurement on whether a carrier traps itself."}, "notes": ["A starting distortion around a single atom was calculated for Se, and for no other element.", "The values leave out spin–orbit coupling.", "The remaining notes are on the crystal's structure and ground state.", "The gap in r²SCAN+rVV10 is typically 20 to 30% too narrow, by our tests.", "With spin–orbit coupling a gap in r²SCAN+rVV10 is usually too narrow, so it needn't be nearer the real one than the gap without."], "caution": "Some of these results are doubtful; see the notes after them.", "structure": {"cell": {"a": 5.586, "c": 11.244}, "sites": [["Zn", "2a", 0, 0, 0], ["Zn", "2c", 0, 0.5, 0.25], ["Sn", "2b", 0, 0, 0.5], ["Se", "8g", 0.2277, 0.2586, 0.8634]], "relaxed_in": "r²SCAN+rVV10", "starting_structure": "a calculated one from the Alexandria database"}, "values": {"trapping_energy_eV": 0.0}, "ground_state": {"method": "r²SCAN+rVV10", "program": "our DFT code", "energy_above_hull_meV_per_atom": 27, "magnetic_order": "none"}, "notes_on_the_results": {"notes": ["The supercell has 56 atoms, and its images lie 11.2 Å apart. In that cell, at one mean-value k-point, away from Γ, VASP relaxed three starting distortions with PBEsol, in which none bound the hole, and then the likeliest of them with r²SCAN+rVV10. In r²SCAN+rVV10, at that k-point, the undistorted cell's highest filled orbital is 85% on Se and 11% on Zn, counting only what lies within spheres about the atoms.", "No self-trapped hole was found. Held on a pair of Se that were 4.21 Å apart, it costs 0.30 eV more than a free hole at the valence-band top, and is on the verge of spreading out. So the trapping energy is given as 0. A large polaron, wider than the cell, isn't ruled out.", "Another form of this crystal is 2 meV per atom lower, so this one may be unstable to a distortion that this supercell can't hold."]}, "run_times": {"this_property": ["Our DFT code, r²SCAN single point, 2 runs (7 atoms): 6 s (4×4×4 k-mesh) and 11 s (245 k-points) on 4 vCPUs (AMD EPYC).", "Our DFT code, r²SCAN single point with band energies, 2 runs (7 atoms, 4×4×4 k-mesh): 7 s (bands at 3 k-points) and 11 s (bands at 49 k-points) on 4 vCPUs (AMD EPYC).", "Our DFT code, r²SCAN DFPT Γ-point phonons, permittivity and Born charges with their ground state (7 atoms, 128 k-points, further k-points of its own for the field's response): 49 s on 16 vCPUs (AMD EPYC).", "pydefect, finite-size charge corrections: 5 s on 4 vCPUs (AMD EPYC)."]}}